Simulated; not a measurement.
{"formula": "ZnMnTe2", "space_group": "P-4m2", "property": "magnetic ordering temperature, exchange couplings and magnons", "method": {"name": "r²SCAN linear response, with a classical Monte Carlo", "program": "The DFT code and UppASD 6.0.2", "known_error": "On insulators it came within a fifth of the measured ordering temperature for 10 of 16 in our first test, but within a quarter for only 3 of 11 in a second, where it gave 0.5 to 5 times the measured one."}, "notes": ["The spins are turned slightly, with all the electrons free to relax, and the energy is mapped on E = −Σ J e·e over pairs of unit vectors, so a positive J favours parallel spins.", "The magnons are from linear spin-wave theory without anisotropy.", "The response is on a k-mesh of 75 points, with 92 empty bands and a smearing of 0.05 eV.", "The Curie–Weiss temperature is much rougher than an ordering temperature, and can have the wrong sign where couplings compete.", "A coupling's neighbours are the number of such pairs that an atom of its first site has, on average.", "With the same couplings, quantum spins S would have mean-field and Curie–Weiss temperatures (S + 1)/S times as large as these classical ones.", "For Cr, Mn, Fe and Ni, r²SCAN's couplings are about 1.1 to 1.7 times too strong (judging by Alaei et al., arXiv:2504.15764). Classical spins order too low, which partly hides that in the temperature.", "The values leave out spin–orbit coupling.", "The remaining notes are on the crystal's structure and ground state.", "Without a U, the gap in r²SCAN+rVV10 of a compound with moments on an open d shell can be several times too narrow.", "With spin–orbit coupling a gap in r²SCAN+rVV10 is usually too narrow, so it needn't be nearer the real one than the gap without.", "r²SCAN+rVV10 can choose the wrong magnetic order, or give one to a crystal that really has none."], "structure": {"cell": {"a": 4.34, "c": 6.246}, "sites": [["Zn", "1a", 0, 0, 0], ["Mn", "1c", 0.5, 0.5, 0.5], ["Te", "2g", 0, 0.5, 0.2419]], "relaxed_in": "r²SCAN+rVV10", "starting_structure": "a calculated one from the Materials Project"}, "values": {"neel_temperature_K": 148, "mean_field_temperature_K": 245, "curie_weiss_temperature_K": -285, "model_keeps_the_order": true, "magnon_bandwidth_meV": 26, "fastest_magnon_speed_km_per_s": 13, "slowest_magnon_speed_km_per_s": 5.7, "mean_spins_with_what_they_induce_μB": {"Mn": 4.86}, "chief_couplings": [{"pair": "Mn–Mn", "distance_Å": 4.34, "neighbours": 4, "spins": "opposed", "J_meV": -15.4}, {"pair": "Mn–Mn", "distance_Å": 7.61, "neighbours": 8, "spins": "parallel", "J_meV": -0.5}, {"pair": "Mn–Mn", "distance_Å": 8.76, "neighbours": 8, "spins": "opposed", "J_meV": -0.9}]}, "ground_state": {"method": "r²SCAN+rVV10", "program": "dft", "energy_above_hull_meV_per_atom": 21, "magnetic_order": "antiferromagnetic"}, "notes_on_the_results": {"notes": ["In this calculation it is an insulator.", "All of one atom's couplings add up to: Mn +63.2 meV. In such a sum each counts as positive where it favours this order. The model fades them out between 7 and 14 Å, and each sum is of the faded ones, though the chief couplings are given whole. In the model, parallel spins lie 68 meV per spin above this order, with the structure held.", "In the model this order is stable against every small turn, so no spiral, canting or other order lies lower."]}, "run_times": {"this_property": ["r²SCAN single point (8 atoms, 75 k-points, spin-polarised, light settings): 13 s on 4 vCPUs (AMD EPYC).", "r²SCAN single point with exchange couplings (8 atoms, 75 k-points, spin-polarised): 63 s on 16 vCPUs (AMD EPYC).", "UppASD, classical Heisenberg Monte Carlo temperature scan with the model's ground state and spin waves (2 spins and 104 couplings per cell, supercells of some thousands of spins): 18 s on 16 vCPUs (AMD EPYC).", "Together these used 22 vCPU-minutes."]}}